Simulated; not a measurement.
{"formula": "Ca3Cr2Ti3O12", "space_group": "Ia-3d", "property": "Bader charges", "method": {"name": "r²SCAN+U (U = 1 eV on Cr and 1.4 eV on Ti), with Bader's analysis of the density", "program": "our DFT code", "known_error": "In our tests on over 100 crystals, our DFT code's and VASP's mean charges of an element differed by 0.01 e in the median, and by about 0.3 e at most, in perchlorates, where our DFT code's match a calculation with all the electrons."}, "notes": ["A Bader charge is not an oxidation state: in a salt it's usually smaller, and in an alloy it also counts how the atoms share the space.", "Our own script averages the atoms' charges, and gives any maximum of the density on a bond between two like atoms of a non-metal or metalloid to those atoms.", "The remaining notes are on the crystal's structure and ground state.", "In our tests on oxides, the gap in r²SCAN with a U missed measured ones by 0.5 eV on average, and was about as often too wide as too narrow.", "r²SCAN+U can choose the wrong magnetic order, or give one to a crystal that really has none."], "caution": "The crystal's structure or ground state is in some doubt; see the notes after the results.", "structure": {"cell": {"a": 12.458}, "sites": [["Ca", "24c", 0.125, 0, 0.25], ["Cr", "16a", 0, 0, 0], ["Ti", "24d", 0.375, 0, 0.25], ["O", "96h", 0.0319, 0.0501, 0.649]], "relaxed_in": "r²SCAN+U (U = 1 eV on Cr and 1.4 eV on Ti)", "starting_structure": "a calculated one from the Materials Project"}, "values": {"mean_charges_e": {"Ca": 1.62, "Cr": 1.92, "Ti": 2.25, "O": -1.29}, "mean_basin_volumes_Å3": {"Ca": 11.5, "Cr": 7.7, "Ti": 8.2, "O": 13.9}}, "ground_state": {"method": "r²SCAN+U", "program": "our DFT code", "energy_above_hull_meV_per_atom": 21, "magnetic_order": "ferrimagnetic", "kind_of_order_is_decided_in_this_method": false}, "notes_on_the_results": {"notes": ["The remaining notes are on the crystal's structure and ground state.", "The magnetic order is undecided, since the lowest states are too close to rank with confidence.", "The gap depends on the order: in r²SCAN+U and on the same k-points, another state, with opposed spins and no net moment, has a gap that is 0.22 eV wider."]}, "run_times": {"this_property": ["Our DFT code, r²SCAN+U single point with Bader charges (80 atoms, 4×4×4 k-mesh, spin-polarised): 6.8 min on 32 vCPUs (Intel Xeon)."]}}